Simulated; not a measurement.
{"formula": "TlBiMnF6", "space_group": "P-31c", "property": "Bader charges", "method": {"name": "r²SCAN+U (U = 1.7 eV on Mn), with Bader's analysis of the density", "program": "our DFT code", "known_error": "In our tests on over 100 crystals, our DFT code's and VASP's mean charges of an element differed by 0.01 e in the median, and by about 0.3 e at most, in perchlorates, where our DFT code's match a calculation with all the electrons."}, "notes": ["A Bader charge is not an oxidation state: in a salt it's usually smaller, and in an alloy it also counts how the atoms share the space.", "Our own script averages the atoms' charges, and gives any maximum of the density on a bond between two like atoms of a non-metal or metalloid to those atoms.", "The values leave out spin–orbit coupling.", "The remaining notes are on the crystal's structure and ground state.", "In our tests on five chlorides and bromides, the gap in r²SCAN with a U was up to 1.5 eV too narrow. We have tested no fluoride, whose gap may be several eV too narrow.", "With spin–orbit coupling a gap in r²SCAN+U is usually too narrow, so it needn't be nearer the real one than the gap without.", "r²SCAN+U can choose the wrong magnetic order, or give one to a crystal that really has none."], "caution": "The crystal's structure or ground state is in some doubt; see the notes after the results.", "values": {"mean_charges_e": {"Tl": 0.91, "Bi": 2.23, "Mn": 1.65, "F": -0.8}, "mean_basin_volumes_Å3": {"Tl": 32.6, "Bi": 18.5, "Mn": 10.2, "F": 17.8}}, "structure": {"cell": {"a": 6.008, "c": 11.139}, "sites": [["Tl", "2b", 0, 0, 0], ["Bi", "2c", "1/3", "2/3", 0.25], ["Mn", "2d", "2/3", "1/3", 0.25], ["F", "12i", 0.0179, 0.3878, 0.6473]], "relaxed_in": "r²SCAN+U (U = 1.7 eV on Mn)", "starting_structure": "a calculated one from the Alexandria database"}, "ground_state": {"method": "r²SCAN+U", "program": "our DFT code", "energy_above_hull_meV_per_atom": 94, "magnetic_order": "ferromagnetic", "kind_of_order_is_decided_in_this_method": false}, "notes_on_the_results": {"notes": ["The basins leave out 3% of the cell, where the density is under 0.001 electrons per bohr³.", "The remaining notes are on the crystal's structure and ground state.", "The magnetic order is undecided, since the lowest states are too close to rank with confidence.", "The gap depends on the order: in r²SCAN+U and on the same k-points, another state, with opposed spins and no net moment, has a gap that is 0.15 eV wider."]}, "run_times": {"this_property": ["Our DFT code, r²SCAN+U single point with Bader charges (18 atoms, 144 k-points, spin-polarised): 30 s on 16 vCPUs (Intel Xeon)."]}}